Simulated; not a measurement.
{"formula": "Ca4AgZn2", "space_group": "I4/mmm", "property": "Bader charges", "method": {"name": "r²SCAN, with Bader's analysis of the density", "program": "our DFT code", "known_error": "In our tests on over 100 crystals, our DFT code's and VASP's mean charges of an element differed by 0.01 e in the median, and by about 0.3 e at most, in perchlorates, where our DFT code's match a calculation with all the electrons."}, "notes": ["A Bader charge is not an oxidation state: in a salt it's usually smaller, and in an alloy it also counts how the atoms share the space.", "Our own script averages the atoms' charges, and gives any maximum of the density on a bond between two like atoms of a non-metal or metalloid to those atoms."], "caution": "Some of these results are doubtful; see the notes after them.", "structure": {"cell": {"a": 7.379, "c": 7.274}, "sites": [["Ca", "8f", 0.25, 0.25, 0.25], ["Ag", "2a", 0, 0, 0], ["Zn", "4c", 0, 0.5, 0]], "relaxed_in": "r²SCAN", "starting_structure": "a calculated one from the Alexandria database"}, "values": {"mean_charges_e": null}, "ground_state": {"method": "r²SCAN", "program": "our DFT code", "energy_above_hull_meV_per_atom": 86, "magnetic_order": "ferromagnetic", "kind_of_order_is_decided_in_this_method": false}, "notes_on_the_results": {"notes": ["A run for this analysis departs from the ground state's: a moment differs by 0.43 μB. So one of the two isn't converged, or they are in different states. For that reason its figures, which follow, don't count as the crystal's values.", "Bader charges, in e, as each element's mean: Ca +1.25, Ag −1.68 and Zn −1.67.", "The atoms' regions have mean volumes, in Å³, of: Ca 17.8, Ag 42.5 and Zn 42.3.", "The remaining notes are on the crystal's structure and ground state.", "The magnetic order is undecided, since a rougher run with opposed spins, which are slight within the atomic spheres, ended near or below parallel spins and wasn't followed up. DFT often gives a metal weak moments that the real one lacks, so this one's may not be real."]}, "run_times": {"this_property": ["Our DFT code, r²SCAN single point with Bader charges, 2 runs (7 atoms, 8×8×8 k-mesh, spin-polarised): 84 to 92 s each on 4 vCPUs (AMD EPYC)."]}}